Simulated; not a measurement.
{"material": "amorphous Al₄₇Si₃₃Hf₂₀ oxide", "nominal_atomic_percent": {"Al": 17.0, "Hf": 7.23, "O": 63.83, "Si": 11.93}, "how_its_cells_were_made": "The learned potential PET-MAD-S 1.6 cooled 6 melts of about 100 atoms (starting temperature 3600 to 4400 K) at 80 to 97 K/ps, with its pressure corrected to DFT's, to 45% of their starting temperature, and then to 300 K in a few ps. VASP, in r²SCAN+rVV10 without spin, then relaxed each glass's atoms and volume at 0 K. Springs kept the hot anions from pairing. So fast a quench leaves more disorder than a real glass has, and the composition may really crystallise or unmix.", "cell": "Number 5 of 6. One cell's values scatter about the glass's.", "atoms_in_the_cell": {"Al": 16, "Hf": 8, "O": 62, "Si": 11}, "structure": {"method": "A learned potential's quench, last relaxed in r²SCAN+rVV10 by our DFT code.", "cubic_cell_side_angstrom": 10.467, "positions_angstrom": {"Al": [[7.14, 5.18, 6.99], [5.74, 10.41, 6.69], [1.4, 8.04, 6.53], [8.71, 10.01, 7.39], [8.45, 7.34, 5.26], [7.64, 10.17, 4.46], [9.99, 4.39, 5.35], [5.87, 1.38, 3.58], [10.44, 9.55, 3.95], [6.06, 9.25, 1.71], [9.1, 2.07, 3.21], [0.17, 1.8, 6.08], [3.97, 6.69, 7.8], [1.91, 4.86, 6.65], [3.5, 1.76, 7.44], [2.71, 5.77, 4.19]], "Hf": [[5.1, 6.39, 1.6], [4.23, 1.51, 0.03], [3.57, 3.08, 2.61], [2.9, 8.71, 3.41], [9.69, 4.4, 1.11], [9.91, 4.15, 8.48], [2.66, 4.19, 9.94], [7.4, 4.43, 3.78]], "O": [[8.79, 5.62, 4.75], [5.27, 8.94, 5.89], [2.27, 1.63, 6.22], [5.92, 1.75, 9.5], [10.2, 7.42, 6.53], [3.28, 6.18, 0.52], [1.95, 9.23, 7.7], [4.81, 1.54, 2.03], [9.08, 0.28, 3.61], [1.39, 8.54, 4.82], [5.91, 6.15, 10.34], [1.17, 5.27, 4.99], [1.51, 4.78, 8.44], [2.13, 2.38, 3.71], [7.31, 2.39, 3.35], [0.6, 3.52, 6.66], [6.29, 10.03, 0.19], [1.09, 9.51, 2.46], [4.07, 5.18, 8.69], [2.46, 6.63, 6.86], [4.14, 8.14, 8.69], [2.64, 2.68, 0.92], [7.02, 10.42, 7.99], [9.16, 6.24, 1.67], [9.76, 6.12, 8.86], [8.32, 9.21, 5.78], [9.16, 8.11, 3.65], [0.45, 0.08, 0.08], [9.13, 3.93, 2.91], [3.35, 0.05, 4.16], [6.46, 0.78, 5.31], [0.27, 2.61, 9.66], [6.26, 5.06, 2.43], [1.11, 5.13, 0.79], [7.01, 7.77, 1.87], [7.89, 6.82, 7.03], [8.74, 4.3, 6.87], [4.48, 8.41, 2.05], [6.3, 4.37, 5.57], [6.46, 10.18, 3.11], [3.93, 7.19, 4.5], [9.11, 8.74, 8.5], [3.13, 2.45, 8.95], [3.67, 5.03, 2.9], [8.64, 4.05, 10.05], [9.73, 2.67, 4.8], [9.33, 8.84, 1.21], [3.48, 4.51, 5.66], [9.79, 2.07, 1.51], [1.98, 6.88, 2.75], [8.52, 0.95, 9.9], [6.52, 4.44, 8.41], [3.29, 10.29, 9.97], [9.7, 0.91, 7.18], [0.74, 0.49, 4.83], [4.87, 2.55, 6.82], [4.85, 2.75, 4.24], [1.23, 7.9, 0.43], [5.31, 6.44, 6.69], [4.2, 0.14, 7.62], [6.71, 7.14, 4.59], [4.75, 3.83, 0.16]], "Si": [[6.98, 0.55, 9.57], [5.49, 4.81, 9.52], [2.24, 1.1, 4.67], [5.37, 7.44, 5.41], [1.84, 6.57, 1.15], [8.63, 7.67, 2.1], [3.31, 9.48, 8.55], [0.41, 9.22, 0.96], [9.25, 7.27, 7.89], [9.98, 1.42, 0.01], [4.85, 3.59, 5.64]]}}, "density": {"method": "The volume that VASP's r²SCAN+rVV10 gave after the learned potential's quench.", "known_error": "It was 4% from the measured density (root mean square) in 45 oxide glasses and dense films.", "g_per_cm3": 4.58}, "thermal_conductivity": {"method": "Calculated by the harmonic theory of Allen and Feldman, in r²SCAN+rVV10 without spin, by our plane-wave PAW DFT code. That relaxed the cell's atoms again at its volume, to 0.003 eV/Å, and found its force constants by perturbation theory, at 500 eV and Γ. They were interpolated to 4×4×4 wavevectors, with the long-ranged forces of the Born charges. A mode's diffusivity sums its couplings to the others by the heat flux, and we gave that sum's delta function a Gaussian's standard deviation of 1.5 meV, which is four spacings of the lower half of the modes. The modes have Bose–Einstein statistics, and the structure is frozen at every temperature. Anharmonicity, the long free paths of sound waves, any electrons' heat and a film's interfaces are left out.", "known_error": "It usually reads low, and it failed its check on films. For about 55 bulk oxide glasses at room temperature, it gave a median 0.8 of the measured value, and 0.65 to 1.1 for eight in ten. About a quarter of those were measured as diffusivities, which we multiplied by our own heat capacities. For 19 oxide and nitride films the median was 0.8 too, but that range was 0.5 to 1.6, and it predicted the changes between one laboratory's films no better than assuming none. In–Zn and In–Ga–Zn oxides read 0.45 to 0.75, and no oxide of Hf or Zr could be checked. Other temperatures are nearly unchecked, and the cold values can be much lower still, as Si₃N₄'s was at 100 K.", "at_300_k_w_per_m_k": 0.855, "along_x_y_and_z_at_300_k_w_per_m_k": [0.869, 0.926, 0.77], "by_temperature_w_per_m_k": {"100 K": 0.355, "150 K": 0.532, "200 K": 0.671, "250 K": 0.776, "300 K": 0.855, "400 K": 0.96, "500 K": 1.02, "600 K": 1.06}}, "dielectric_response": {"method": "Perturbation theory in r²SCAN+rVV10 by our DFT code, on a shifted 2×2×2 mesh, with the ions' part from the harmonic modes at Γ. One soft mode can dominate that part in a cell.", "known_error": "These weren't themselves checked against measurements. In 356 oxide cells both constants were a median 2% above those of a method in VASP, whose static constant erred by about 25% against measured oxides. That one was 1.6 to 1.8 times too high for five of nine films with much La or Zr, and only 0.4 to 0.6 of the four highest measured constants, those of Nb₂O₅, SrTa₂O₆, LaLuO₃ and a bismuth borate.", "electronic_dielectric_constant": 3.0, "static_dielectric_constant": 8.86, "mean_born_charges_e": {"Al": 2.9, "Hf": 4.43, "O": -1.91, "Si": 3.33}}, "run_times": ["r²SCAN+rVV10 relaxation, perturbation theory with a field and Allen–Feldman sums in our DFT code (97 atoms): 415 s on 16 vCPUs (AMD EPYC)."]}